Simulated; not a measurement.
{"material": "amorphous SiO₂/largely crystalline HfO₂ with an oxide layer of 75% Na and 25% Ga", "family": "dipole layers between amorphous silica and largely crystalline hafnia", "design": {"dopant": "Ga", "codopant": "Na", "share": 75}, "added_cations_1e14_per_cm2": {"Ga": 1.81, "Na": 5.44}, "method": "Learned potentials made this structure. NEP89 quenched the two films, and PET-MAD relaxed them, and then, with every mass set to 25 u, melted the middle of the stack at 5000 K, held it at 3200 K for 4.5 ps, cooled it to 1400 K in 9 ps and then to 100 K, and relaxed it. r²SCAN at 500 eV (PAW, Γ point, dipole correction) then relaxed it for up to 12 steps, towards 0.12 eV/Å. Atoms tagged 0 stayed where the potentials put them, and those tagged 2 moved as one body. The undoped stacks' and crystalline oxides' values were calculated beforehand in the DFT code, with the same PAW files. A threshold shift is the vacuum step of a blank, which is the same stack with a layer of HfO₂, less this stack's.", "check_against_measurements": "This method missed its check: for six elements, differences between mean shifts were 0.32 V off, where 0.25 was allowed and predicting no change gives 0.44. That supports a large change's direction, and not its size. The other quantities are unchecked. No measured shift was compared for Ga. No measured shift was compared for Na.", "limits": "There is no silicon channel, gate metal or fixed charge, and the layer was put at the interface by hand. The potentials have no explicit long-range electrostatics. PET-MAD's energies favour large dipoles more than r²SCAN's do, so it probably exaggerates differences between layers. The slab's free faces can set its gap. The melt's height is fixed by an assumed volume for each oxide, which the added thickness mostly repeats.", "note": "This is one small glass. Its step scatters from glass to glass by 0.6 to 1.2 V, depending on the layer, so only the mean of many is a prediction. A state's shares are as the DFT code divides it among the atoms, and another division would give other shares.", "zero_of_the_shifts": "The blank only adds HfO₂ to HfO₂, which should shift nothing, yet its vacuum step lies 0.26 ± 0.05 V from that of the stack with no layer, for an unknown cause. So the zero of these shifts is unsure by about that much, and those from the blank were mostly more negative than the measured ones.", "threshold_shift_of_all_cells_V": {"mean": -1.174, "standard_error": 0.081, "cells": 125, "mean_from_the_stack_with_no_layer": -0.91}, "r2SCAN": {"vacuum_step_hafnia_less_silica_eV": 0.436, "slab_gap_eV": 3.477, "highest_filled_state_shares": {"O": 0.95, "Si": 0.0, "Hf": 0.05, "Ga": 0.0, "Na": 0.0}, "lowest_empty_state_shares": {"O": 0.67, "Si": 0.2, "Hf": 0.02, "Ga": 0.01, "Na": 0.09}, "threshold_shift_V": -2.261, "largest_force_left_eV_per_angstrom": 0.06, "dopants": {"Ga": {"effective_coordination_number": 4.02, "oxygen_bond_angstrom": 1.847, "share_of_its_oxygens_on_Si": 0.38, "share_of_its_oxygens_on_Hf": 0.62}, "Na": {"effective_coordination_number": 3.63, "oxygen_bond_angstrom": 2.339, "share_of_its_oxygens_on_Si": 0.41, "share_of_its_oxygens_on_Hf": 0.82}}, "Si_O_Si_bridges": 43, "oxygens_on_one_Si": 10, "O_O_bonds": 0}, "structure_from_the_learned_potentials": {"cell_angstrom": [10.5, 10.5, 28.0], "elements": "O Si O O O O O O Si Si O O O Si O O O Si O O Si O O O Si Si O Si Si Si Si O O O O O O Si Si O Si O Si O O O O O Si Si O O O Si O O O Si O O Si O Si O O Si Si O O O O O Hf O O O Hf O O O O O O O O O Hf O Hf O O O O O O O Hf O O O O O Hf O Hf O O O Hf O Hf Hf Hf O O O Hf O Hf Hf O O O Hf Hf O Hf O Hf O O Hf O O O Hf O Hf Hf Hf O Hf O O O O Ga Na Na O Na O Na Na Ga Na O O", "tags": "11000011000111110101000110110001100010001001010111000100100101010110100021211122221122221212212211122111121222221212111121122122212211111212211111111111111111", "positions_angstrom": [[8.919, 4.066, 12.123], [0.838, 1.066, 9.183], [7.84, 9.416, 5.572], [8.157, 5.403, 7.361], [1.144, 0.239, 5.818], [3.814, 4.537, 5.559], [4.244, 0.108, 9.421], [6.775, 0.878, 9.61], [5.002, 1.686, 6.094], [2.759, 5.348, 6.522], [5.724, 2.92, 5.348], [9.075, 8.967, 16.933], [3.77, 9.584, 11.721], [8.092, 10.156, 16.286], [7.198, 6.013, 11.701], [4.765, 7.127, 11.826], [7.448, 3.324, 8.87], [8.645, 5.381, 11.275], [1.737, 1.59, 7.941], [3.024, 1.604, 11.434], [8.158, 5.497, 5.734], [0.932, 2.723, 5.62], [3.029, 6.828, 5.94], [8.987, 5.118, 9.709], [10.319, 7.937, 11.654], [9.995, 9.21, 8.624], [6.037, 9.031, 10.472], [1.951, 2.829, 11.235], [6.322, 9.556, 6.138], [4.019, 7.942, 6.556], [8.679, 4.283, 8.411], [5.066, 5.445, 9.916], [9.959, 8.618, 10.155], [1.177, 5.092, 6.42], [6.14, 9.698, 7.756], [0.122, 8.522, 5.576], [1.342, 3.434, 12.551], [4.744, 5.787, 8.418], [5.435, 4.437, 5.803], [9.903, 0.354, 8.674], [5.761, 5.988, 12.501], [5.652, 0.36, 5.478], [0.051, 3.935, 6.198], [5.018, 4.514, 12.247], [9.838, 3.474, 7.593], [5.206, 2.853, 10.092], [8.956, 8.503, 7.612], [1.704, 10.453, 10.037], [3.19, 0.166, 10.667], [6.241, 2.283, 8.989], [4.578, 7.365, 7.992], [5.369, 8.294, 5.724], [9.338, 4.465, 5.244], [5.156, 8.71, 11.849], [8.583, 6.984, 5.333], [2.973, 9.179, 6.465], [0.772, 2.353, 10.19], [1.333, 9.26, 6.422], [5.412, 1.902, 7.639], [2.915, 4.05, 10.627], [9.041, 8.372, 5.99], [7.063, 4.219, 17.191], [1.845, 1.586, 6.321], [9.916, 6.369, 11.482], [5.596, 4.886, 7.365], [4.536, 4.135, 10.751], [5.798, 10.108, 9.283], [3.397, 1.702, 5.911], [9.436, 8.481, 12.874], [3.217, 5.222, 8.104], [0.969, 8.95, 7.979], [6.674, 5.241, 5.104], [6.478, 7.864, 22.47], [2.076, 3.403, 15.718], [10.434, 6.126, 22.843], [1.592, 5.07, 17.853], [9.516, 8.095, 14.996], [1.721, 7.959, 18.026], [2.376, 9.622, 22.89], [5.181, 9.613, 22.839], [2.694, 4.367, 21.066], [10.475, 4.378, 20.88], [2.491, 6.195, 15.545], [4.043, 9.532, 19.255], [2.377, 6.116, 22.884], [7.95, 0.868, 21.079], [6.476, 0.865, 22.466], [7.622, 9.618, 22.896], [8.189, 5.897, 17.196], [10.481, 0.869, 20.883], [7.657, 7.088, 15.59], [10.426, 2.629, 22.834], [2.7, 0.867, 21.075], [6.484, 9.812, 18.538], [5.231, 7.859, 20.881], [7.953, 7.872, 21.085], [5.692, 8.076, 15.067], [3.997, 2.79, 19.252], [10.08, 6.716, 16.531], [5.224, 4.364, 20.873], [2.37, 2.621, 22.885], [4.682, 7.722, 16.96], [5.107, 0.778, 18.757], [0.947, 8.717, 14.992], [2.894, 2.847, 17.444], [10.483, 7.883, 20.89], [4.116, 6.174, 19.218], [7.947, 4.373, 21.073], [3.815, 6.116, 21.356], [7.618, 2.618, 22.885], [9.065, 6.122, 21.369], [1.227, 4.37, 22.463], [0.684, 4.903, 15.814], [5.23, 0.86, 20.878], [4.206, 4.501, 17.195], [5.18, 6.109, 22.835], [5.55, 8.111, 18.817], [9.595, 4.272, 17.157], [3.003, 6.502, 17.53], [2.078, 7.537, 14.01], [5.175, 2.617, 22.832], [9.43, 9.479, 19.338], [3.782, 8.405, 14.487], [1.232, 7.872, 22.473], [1.227, 0.871, 22.468], [3.837, 1.106, 17.194], [3.816, 9.617, 21.362], [7.622, 6.115, 22.894], [9.06, 2.622, 21.36], [6.675, 6.36, 18.519], [10.432, 9.63, 22.854], [3.811, 2.618, 21.355], [6.353, 2.413, 18.69], [9.102, 2.762, 19.23], [9.998, 3.669, 14.774], [0.13, 4.082, 18.857], [8.851, 10.088, 14.815], [6.472, 4.366, 22.461], [10.279, 7.958, 18.544], [9.069, 9.622, 21.374], [2.701, 7.87, 21.078], [5.507, 4.404, 18.692], [1.203, 2.483, 18.397], [9.39, 6.163, 19.071], [5.686, 6.209, 14.074], [6.579, 9.691, 15.922], [7.938, 2.655, 17.791], [7.929, 10.136, 12.733], [2.94, 9.579, 16.577], [0.455, 6.011, 13.992], [10.242, 0.848, 18.695], [6.068, 8.968, 13.144], [1.879, 6.182, 10.346], [4.106, 4.526, 14.841], [10.375, 4.341, 13.168], [10.152, 1.548, 15.144], [8.431, 1.145, 16.862], [1.41, 7.854, 12.004]]}, "structure_after_r2SCAN": {"cell_angstrom": [10.5, 10.5, 28.0], "elements": "O Si O O O O O O Si Si O O O Si O O O Si O O Si O O O Si Si O Si Si Si Si O O O O O O Si Si O Si O Si O O O O O Si Si O O O Si O O O Si O O Si O Si O O Si Si O O O O O Hf O O O Hf O O O O O O O O O Hf O Hf O O O O O O O Hf O O O O O Hf O Hf O O O Hf O Hf Hf Hf O O O Hf O Hf Hf O O O Hf Hf O Hf O Hf O O Hf O O O Hf O Hf Hf Hf O Hf O O O O Ga Na Na O Na O Na Na Ga Na O O", "tags": "11000011000111110101000110110001100010001001010111000100100101010110100021211122221122221212212211122111121222221212111121122122212211111212211111111111111111", "positions_angstrom": [[9.165, 4.124, 12.118], [0.847, 1.053, 9.189], [7.84, 9.416, 5.572], [8.157, 5.403, 7.361], [1.144, 0.239, 5.818], [3.814, 4.537, 5.559], [4.242, 0.059, 9.363], [6.746, 0.889, 9.614], [5.002, 1.686, 6.094], [2.759, 5.348, 6.522], [5.724, 2.92, 5.348], [9.15, 9.204, 16.995], [3.832, 9.531, 11.671], [8.201, 10.475, 16.382], [7.298, 5.983, 11.708], [4.873, 7.144, 11.857], [7.448, 3.324, 8.87], [8.771, 5.416, 11.288], [1.737, 1.59, 7.941], [3.109, 1.527, 11.381], [8.158, 5.497, 5.734], [0.932, 2.723, 5.62], [3.029, 6.828, 5.94], [9.052, 5.107, 9.708], [10.314, 8.086, 11.663], [9.995, 9.21, 8.624], [6.071, 8.988, 10.404], [2.005, 2.718, 11.29], [6.322, 9.556, 6.138], [4.019, 7.942, 6.556], [8.679, 4.283, 8.411], [5.038, 5.463, 9.925], [9.909, 8.684, 10.153], [1.177, 5.092, 6.42], [6.14, 9.698, 7.756], [0.122, 8.522, 5.576], [1.346, 3.051, 12.673], [4.744, 5.787, 8.418], [5.435, 4.437, 5.803], [9.903, 0.354, 8.674], [5.884, 6.027, 12.544], [5.652, 0.36, 5.478], [0.051, 3.935, 6.198], [5.116, 4.562, 12.283], [9.838, 3.474, 7.593], [5.206, 2.896, 10.102], [8.956, 8.503, 7.612], [1.713, 10.421, 10.011], [3.211, 0.094, 10.624], [6.225, 2.296, 9.0], [4.578, 7.365, 7.992], [5.369, 8.294, 5.724], [9.338, 4.465, 5.244], [5.258, 8.729, 11.825], [8.583, 6.984, 5.333], [2.973, 9.179, 6.465], [0.83, 2.338, 10.192], [1.333, 9.26, 6.422], [5.412, 1.902, 7.639], [2.93, 4.035, 10.81], [9.041, 8.372, 5.99], [7.306, 4.631, 17.196], [1.845, 1.586, 6.321], [9.952, 6.502, 11.492], [5.596, 4.886, 7.365], [4.561, 4.17, 10.814], [5.804, 10.1, 9.274], [3.397, 1.702, 5.911], [9.428, 8.649, 12.879], [3.217, 5.222, 8.104], [0.969, 8.95, 7.979], [6.674, 5.241, 5.104], [6.743, 8.325, 22.463], [2.305, 3.713, 15.726], [10.699, 6.586, 22.836], [1.827, 5.459, 17.818], [9.626, 8.491, 14.99], [1.907, 8.382, 17.97], [2.641, 10.083, 22.884], [5.446, 10.074, 22.833], [2.96, 4.827, 21.06], [10.74, 4.838, 20.873], [2.668, 6.57, 15.564], [4.33, 9.984, 19.236], [2.642, 6.577, 22.877], [8.215, 1.328, 21.072], [6.741, 1.326, 22.46], [7.887, 10.079, 22.889], [8.438, 6.29, 17.156], [10.746, 1.33, 20.876], [7.798, 7.403, 15.518], [10.692, 3.09, 22.827], [2.965, 1.328, 21.068], [6.729, 10.224, 18.364], [5.496, 8.32, 20.874], [8.218, 8.332, 21.078], [5.888, 8.306, 15.03], [4.269, 3.238, 19.248], [10.272, 6.99, 16.279], [5.489, 4.824, 20.867], [2.635, 3.082, 22.878], [4.887, 8.115, 16.928], [5.393, 1.219, 18.746], [1.072, 8.932, 14.8], [3.141, 3.268, 17.483], [10.748, 8.344, 20.884], [4.358, 6.65, 19.198], [8.212, 4.834, 21.066], [4.08, 6.577, 21.35], [7.883, 3.079, 22.878], [9.33, 6.582, 21.362], [1.492, 4.831, 22.456], [0.934, 5.208, 15.757], [5.495, 1.321, 20.872], [4.444, 4.928, 17.199], [5.445, 6.57, 22.828], [5.777, 8.519, 18.786], [9.828, 4.644, 17.166], [3.203, 6.913, 17.512], [2.278, 7.756, 13.923], [5.44, 3.078, 22.825], [9.697, 9.975, 19.324], [3.976, 8.623, 14.392], [1.498, 8.332, 22.466], [1.492, 1.331, 22.461], [4.123, 1.552, 17.194], [4.081, 10.078, 21.355], [7.888, 6.575, 22.887], [9.325, 3.083, 21.353], [6.923, 6.798, 18.481], [10.697, 10.09, 22.847], [4.076, 3.078, 21.348], [6.626, 2.855, 18.714], [9.361, 3.184, 19.23], [10.128, 4.009, 14.816], [0.373, 4.519, 18.86], [9.069, 10.461, 14.927], [6.738, 4.827, 22.455], [10.5, 8.424, 18.605], [9.334, 10.083, 21.367], [2.966, 8.33, 21.071], [5.759, 4.837, 18.684], [1.478, 2.921, 18.468], [9.654, 6.602, 19.024], [5.841, 6.334, 14.099], [6.755, 9.984, 15.774], [8.205, 3.07, 17.787], [7.98, 10.444, 12.916], [3.295, 9.99, 16.585], [1.15, 5.882, 13.68], [10.549, 1.306, 18.706], [6.219, 9.085, 13.052], [1.832, 6.144, 10.804], [4.251, 4.801, 14.887], [10.65, 4.357, 13.156], [10.338, 1.865, 15.148], [8.572, 1.481, 16.908], [1.404, 8.088, 11.967]]}, "run_times": ["melt and quench of 2 cells with the learned potential PET-MAD, 64 runs (158 atoms): 2,685 to 6,241 s each on 4 vCPUs (AMD EPYC, Intel Xeon).", "r²SCAN relaxation, 125 runs (158 atoms): 138 to 780 s each on 16 vCPUs (AMD EPYC, Intel Xeon).", "HSE06 single point, 4 runs (158 atoms): 514 to 1,085 s each on 16 vCPUs (AMD EPYC, Intel Xeon)."]}